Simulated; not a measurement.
{"fragment": "Ni(CH3N(CH2)CH2CH2N(CH3)CH3)Cl2", "formula": "NiC6H15N2Cl2", "face": "NiAl(100)", "about": "Part of a network of reactions for the thermal atomic layer deposition of NiAl on itself. The slab was cut from the crystal at rev-vdW-DF2's lattice (a = 2.881 Å), and is 8.6 Å thick, with its lowest 57% of atoms held and Al outermost. In rev-vdW-DF2 its surface energy is 26% above that of the lowest face that was tried, (110), at chemical potentials midway between those of the film's equilibria with its two neighbouring solids. In rev-vdW-DF2's tests of this slab with Cl, CO and an adatom, a finer k-mesh than the energies' moved an energy of adsorption by up to 0.02 eV (1.4%), a wider cell (where the site was the same) by 0.007 eV (0.4%), and more held layers by 0.03 eV (1.9%), where the percentages are of those energies' mean size.", "method": "Plane-wave PAW DFT. rev-vdW-DF2 made the structures and vibrations, from starts that learned potentials proposed, and r²SCAN+rVV10, optB88-vdW and RPBE are single points on those structures. optB88-vdW is close kin to rev-vdW-DF2, so their agreement shows little, and RPBE has no dispersion, so it binds large fragments too weakly. A star marks what is adsorbed. Each fragment is alone in its cell on a clean face, where a film that grows is crowded and rough. Energies are electronic, with no zero-point energy unless they say so. The slab is Al72Ni54, with its lowest 72 atoms held, in a cell of 1.49 nm² by 27.5 Å, with a dipole correction. Its k-mesh is 2×2 shifted for structures and 3×3 shifted for energies, which are extrapolated from a Gaussian smearing of 0.2 eV. Each energy had a search for lower electronic states. rev-vdW-DF2's also tested for a magnet, and the other methods have spin only where it found one. Free molecules and solids were relaxed in rev-vdW-DF2 too, in cells and meshes of their own, and each method has one cutoff for them and the slab. Atoms count as bonded within 1.22 times the sum of their covalent radii plus 0.1 Å, and hollows of different stacking aren't told apart. Wavenumbers are with the slab held still, so by the reduced mass the stretch of a bond to one of its atoms is too low, by up to about half where that atom is much the lighter.", "search": "The learned potential PET-MAD relaxed 112 starts, which were made by docking it at random sites. It then tried 96 changes to the lowest. Another learned potential relaxed 144 more starts. DFT relaxed 4 of the proposed structures. Its state came from none of those searches' starts, but from a second search or a saddle's descent.", "known_errors": ["Against 9 binding energies of H, O and small molecules on Ru, Rh and Ir, derived from measurements, the mean absolute error was 0.33 eV (29% of the mean size) in rev-vdW-DF2, 0.49 (43%) in r²SCAN+rVV10, 0.33 (29%) in optB88-vdW and 0.29 (25%) in RPBE. In rev-vdW-DF2, all of them were too strong. RPBE's error is mostly that of NH₃ and two alkanes, which it binds too weakly or not at all. In rev-vdW-DF2, 7 differences between them of over 0.2 eV (0.61 on average) were 25% off, and 100% had the right sign. So rev-vdW-DF2 missed our pass mark (0.2 eV and 25%, with differences under 50% off and 85% right in sign). Trends between faces are barely tested. No measured case had a halogen, a precursor or a large ligand, or was on Mo or a compound.", "In all 26 whole reactions that were checked against tabulated enthalpies (of metal halides, carbonyls and RuO₄), all four methods put the way from the gaseous precursor to the film too far uphill, by a mean 1.6 to 1.9 eV a molecule (47% to 57% of the mean size). Their spread doesn't show this error, and how it's shared among the steps is unknown.", "A random 75 early fragments were searched again, about three times as hard and from another seed. In rev-vdW-DF2 that found a state over 0.1 eV lower (3% of a mean formation energy) in 6 of them, by at most 0.8 eV. The larger ones among them had had about 50 to 65 starts on PET-MAD, where later ones have 112."], "first_starts_that_became_something_else_on_PET-MAD": {"Ni(CH3N(CH2)CH2CH2N(CH3)CH3)Cl* + Cl*": 58, "Ni(CH3N(CH2)CH2CH2N(CH3)CH3)* + 2 Cl*": 33}, "formation_energy_eV": {"reaction": "Ni(solid) + 6 CH4(g) + 2 NH3(g) + 2 HCl(g) → Ni(CH3N(CH2)CH2CH2N(CH3)CH3)Cl2* + 8.5 H2(g)", "rev-vdW-DF2": -0.42, "r²SCAN+rVV10": -0.11, "optB88-vdW": -0.78, "RPBE": 3.27, "range": "4.05 eV, 354% of their mean size (0.67 eV without RPBE)", "signs": "differ, but only by RPBE's"}, "in_rev-vdW-DF2": {"bonded": "Ni to 4 Al and 1 Ni; C to 1 Al; N to 1 Al; Cl to 1 Al (×2)", "bonds_to_the_slab_Å": {"Ni1–Al(s)": [2.37, 2.4, 2.65, 2.66], "Ni1–Ni(s)": [2.77], "C2–Al(s)": [2.04], "N5–Al(s)": [2.14], "Cl25–Al(s)": [2.25], "Cl26–Al(s)": [2.25]}, "own_bonds_Å": {"C2–N5": 1.53, "N5–C6": 1.49, "N5–C10": 1.5, "C10–C13": 1.52, "Ni1–N16": 2.16, "C13–N16": 1.49, "N16–C17": 1.49, "N16–C21": 1.48, "Ni1–Cl25": 2.51, "Ni1–Cl26": 2.58}, "bader_charge_e": -3.04, "bader_charges_e": {"Ni1": -0.64, "C2": -0.38, "N5": -1.1, "C6": 0.27, "C10": 0.28, "C13": 0.29, "N16": -0.92, "C17": 0.28, "C21": 0.3, "Cl25": -0.79, "Cl26": -0.8}, "work_function_eV": {"clean": 4.24, "with_it": 3.39}, "d_band_centre_of_the_bonded_atoms_when_clean_eV": -1.97, "largest_move_of_a_slab_atom_Å": 0.19, "poses_and_their_eV_above_it_on_the_structures_mesh": [["Ni to 4 Al and 1 Ni; C to 1 Al; N to 1 Al; Cl to 1 Al (×2)", 0.0], ["Ni to 4 Al and 1 Ni; C to 1 Al; N to 1 Al; Cl to 1 Al (×2)", 0.32], ["Ni to 4 Al; C to 1 Al; N to 1 Al; Cl to 1 Al (×2)", 0.57], ["Ni to 4 Al; C to 1 Al; N to 1 Al; Cl to 1 Al (×2)", 0.68]], "structure_Å": "Ni1 0.00 0.00 1.45; C2 5.46 -0.25 2.03; H3 5.14 0.64 2.59; H4 6.34 -0.66 2.57; N5 4.34 -1.30 2.13; C6 4.82 -2.47 2.91; H7 5.01 -2.17 3.95; H8 5.76 -2.84 2.47; H9 4.08 -3.28 2.88; C10 3.19 -0.68 2.85; H11 2.84 0.18 2.26; H12 3.57 -0.29 3.81; C13 2.04 -1.66 3.07; H14 1.98 -2.36 2.22; H15 2.23 -2.27 3.98; N16 0.70 -1.03 3.21; C17 -0.24 -2.14 3.53; H18 -1.25 -1.74 3.63; H19 -0.22 -2.88 2.72; H20 0.06 -2.63 4.47; C21 0.71 -0.10 4.36; H22 1.39 0.74 4.17; H23 -0.30 0.31 4.49; H24 1.02 -0.63 5.28; Cl25 0.15 2.35 2.29; Cl26 -2.42 0.11 2.33; Ni(s) -0.26 0.25 -1.30; Al(s) -0.18 2.27 0.07; Al(s) 1.84 0.22 -0.07; Al(s) -2.27 0.18 0.08; Al(s) -0.12 -1.84 -0.03; Al(s) 5.94 0.21 0.11; Al(s) 3.92 -1.81 0.09"}, "run_times": ["a search for a fragment's poses with the learned potential PET-MAD (152 atoms): 1,704 s on 16 vCPUs (Intel Xeon).", "relaxations with a learned potential, and not DFT (152 atoms): 27 s on one shared H100.", "rev-vdW-DF2 relaxation of a slab, 5 runs (126 to 152 atoms): 69 to 824 s each on 16 vCPUs (AMD EPYC, Intel Xeon).", "rev-vdW-DF2 single point on a slab, with a search for lower electronic states, 3 runs (126 to 152 atoms): 41 to 794 s each on 16 vCPUs (AMD EPYC).", "r²SCAN+rVV10 single point on a slab, with a search for lower electronic states, 2 runs (126 to 152 atoms): 311 to 606 s each on 16 vCPUs (Intel Xeon).", "optB88-vdW single point on a slab, with a search for lower electronic states, 2 runs (126 to 152 atoms): 125 to 259 s each on 16 vCPUs (Intel Xeon).", "RPBE single point on a slab, with a search for lower electronic states, 2 runs (126 to 152 atoms): 72 to 196 s each on 16 vCPUs (Intel Xeon).", "rev-vdW-DF2 force constants of an adsorbate by finite differences in the DFT code, 5 runs (152 atoms): 928 to 1,214 s each on 16 vCPUs (AMD EPYC, Intel Xeon)."]}